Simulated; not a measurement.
{"property": "adsorption energy", "adsorbate": "AlEt3", "adsorbate_name": "triethylaluminium", "adsorbate_formula": "C6H15Al", "surface": "Ru(0001), with a full layer of H in fcc hollows", "series": ["Adsorption of compounds of Al on Ru(0001), with a full layer of H in fcc hollows, changing the ligands", "Adsorption of AlEt3 on Ru(0001), changing how the surface is ended"], "definition": "The energy of the slab with one adsorbate, less those of the relaxed clean slab and the free adsorbate, so that a negative one means binding. It has no zero-point, thermal or spin–orbit term.", "method": "Plane-wave PAW DFT, with a dipole correction and Gaussian smearing of 0.2 eV, extrapolated to none. r²SCAN+rVV10 relaxed the slabs at a cutoff of 570 eV with a shifted 2×2 mesh, and their energies are single points with a shifted 3×3 mesh. rev-vdW-DF2 and vdW-DF2 each relaxed the lowest structure and its references again, with no search of its own (so a looser form may be lower in it) and with the slab scaled to its own lattice, at 510 eV (570 for vdW-DF2). The free adsorbate is in a box, at Γ with 0.01 eV of smearing, relaxed from a conformer that the learned potential OrbMol chose. The DFT code's cutoffs are the middle of a smooth edge, and its single points have its search for lower electronic states. The slab's runs have no spin.", "slab": "The slab was cut from the bulk crystal, with 4 atomic layers. The lowest 2 are held at the bulk's places. Its cell has 64 Ru and 16 H, and one adsorbate on one side, which is 0.99 per nm².", "search": "The learned potential PET-MAD with D3 and another learned potential proposed poses from 240 starts and 48 further moves. DFT took a few steps in 10 trials, and went on to relax 5. The search was for the whole molecule, and didn't look for its reactions, whose products may lie much lower. Starts were put in contact, so a barrier may lie between the gas and a structure here.", "known_errors": "This sort of face wasn't checked against measurements. On others r²SCAN+rVV10 mostly bound small adsorbates too strongly, with mean errors of 23% for atoms, radicals and CO on bare metals, 31% for other molecules there and 41% on bare conducting compounds. Against the RPA on its own structures, on Cu, Ru, Mo and TiN, r²SCAN+rVV10 bound molecules more strongly by 0.42 eV on average (44%, in 38 cases), and atoms and radicals by 0.45 eV (12%, in 17). rev-vdW-DF2 did so by 21% and 13%. In 70 random cases, two searches that were at least as thorough as this one differed by over 0.05 eV in five (by up to 1.2 eV, or about 50%), and in a sixth only one of them found a minimum with the molecule whole. So a lower structure is missed in a few per cent or more. In 25 cases, 1.3 to 2 times the area moved the energy by 0.02 eV on average (1%), and 0.19 at most. On ten metallic faces two more held layers moved CO's and O's energies by 0.06 eV on average (2%), and by 0.13 at most.", "notes": ["The energies count from a single molecule, but its vapour can be largely dimers or larger clusters, from which it would bind less strongly."], "adsorption_energy_eV": {"r²SCAN+rVV10": -0.87, "rev-vdW-DF2": -0.75, "vdW-DF2": -0.69}, "agreement": "The 3 functionals agree on the sign. They span 0.18 eV, or 21% of r²SCAN+rVV10's value.", "log10_of_the_desorption_rate_per_s": {"about": "Only an estimate, which takes the binding energy for the barrier. Its prefactor of 1e16 per second is assumed, and could be off by two or three powers of ten. Each 0.1 eV of error in the energy is about another, and r²SCAN+rVV10 mostly binds too strongly, so the true rate is probably higher, and may lie outside the range. A reaction may come first.", "150 °C": {"r²SCAN+rVV10": 6, "range_over_the_functionals": [6, 8]}, "300 °C": {"r²SCAN+rVV10": 8, "range_over_the_functionals": [8, 10]}}, "in_r²SCAN+rVV10": {"geometry": {"about": "A bond here is a distance within 0.4 Å of the sum of two covalent radii, or 0.3 Å with H.", "binding": "No atom of it is within bonding distance of the surface, and it has no ordinary hydrogen bond.", "pair_that_comes_nearest_to_a_bond_ang": {"adsorbate Al to surface H": 2.5}, "height_of_its_lowest_Al_over_the_outermost_Ru_ang": 3.57, "its_most_changed_bonds_free_and_adsorbed_ang": {"Al–C": [[1.963, 1.974], [1.963, 1.974], [1.963, 1.974]]}, "largest_move_in_the_slab_but_for_H_ang": {"Ru": 0.01}, "shortest_distance_to_its_periodic_images_ang": 4.33}, "parts_of_the_energy_eV": {"straining_the_slab": 0.01, "straining_the_adsorbate": 0.09, "between_its_periodic_images_without_the_slab": -0.01, "joining_the_two_in_those_shapes": -0.96}, "rVV10's_term_within_the_whole_eV": -0.65, "bader_charges_e": {"net_on_the_adsorbate's_atoms": -0.01}, "dipole_of_the_free_adsorbate_debye": 0.01, "work_function_clean_and_covered_eV": [5.08, 5.05], "other_relaxed_structures": [{"binding": "Its Al is bonded to 3 Ru of the surface; 1 of its C is bonded to 1 Ru of the surface.", "closest_bonds": ["adsorbate Al (which had bonds to 3 C) to surface Ru (which had 3 H among its neighbours), 2.66 Å", "adsorbate C (which had bonds to 1 C, 2 H and 1 Al) to surface Ru (which had 3 H among its neighbours), 2.27 Å"], "energy_from_the_same_zero_eV": -0.61}], "structure": {"about": "In Å, from the slab's nearest atom, with z along the outward normal.", "cell_ang": [[10.788, 0.0, 0.0], [-5.394, 9.343, 0.0], [0.0, 0.0, 28.0]], "adsorbate": ["Al -2.69 -0.01 2.56", "C 0.11 -0.98 2.84", "C -0.75 0.28 2.82", "H 1.18 -0.77 2.99", "H -0.20 -1.66 3.64", "H 0.03 -1.55 1.91", "H -0.35 1.02 2.11", "H -0.68 0.79 3.79", "C -4.93 -1.95 2.85", "C -3.40 -1.83 2.82", "H -5.38 -1.60 1.91", "H -5.27 -2.98 3.00", "H -5.36 -1.34 3.64", "H -2.99 -2.14 3.79", "H -2.97 -2.55 2.11", "C -3.25 2.90 2.84", "C -3.91 1.52 2.82", "H -2.50 2.98 3.63", "H -2.72 3.12 1.90", "H -3.96 3.71 2.99", "H -4.75 1.50 2.11", "H -4.38 1.32 3.79"], "nearest_atoms_of_the_slab": ["H 0.00 0.00 0.00", "H -4.07 2.33 0.00", "H -4.06 -2.35 0.00", "H 1.35 -2.35 0.02", "H -2.71 4.68 0.02", "H -1.35 2.33 0.02", "H -6.77 -2.35 0.02", "H -5.41 0.00 0.02", "H -1.36 -2.36 0.02", "H -2.71 -0.01 0.06", "Ru -2.71 3.11 -1.02", "Ru -0.01 -1.56 -1.02", "Ru -5.41 -1.56 -1.02", "H 1.33 2.33 0.02", "H -2.71 -4.68 0.02", "H -6.75 2.33 0.02", "Ru -4.06 0.77 -1.01", "Ru -2.71 -1.56 -1.01", "Ru -1.36 0.77 -1.01", "H 2.68 -0.01 0.03", "H -5.41 -4.68 0.03", "H -5.40 4.67 0.03", "Ru 1.34 0.77 -1.01", "Ru -4.06 -3.90 -1.01", "Ru -5.41 3.11 -1.01", "Ru -1.36 -3.90 -1.01", "Ru -0.01 3.11 -1.01", "Ru -6.76 0.77 -1.01"]}}, "as_the_other_functionals_relaxed_it": {"rev-vdW-DF2": {"lattice_longer_by_percent": 0.5, "distance_from_its_Al_to_H_ang": 2.62}, "vdW-DF2": {"lattice_longer_by_percent": 3.6, "distance_from_its_H_to_Ru_ang": 3.24}}, "orbital_levels_from_the_vacuum_eV": {"about": "An empty level within 1.2 eV of the vacuum is left out.", "r²SCAN+rVV10": {"free_adsorbate": {"highest_filled": -5.91}}}, "runs_below": "They are those on the slab with its adsorbate, and any that ran out of memory. The references' had like inputs, and are left out with their warnings. The first steps were stopped after six on purpose, which the DFT code can call a failure.", "run_times": ["relaxations with a learned potential, and not DFT (102 atoms): 33 s on one shared H100.", "search for poses with the learned potential PET-MAD-S 1.6.0 and D3 (102 atoms): 1,500 s on 16 vCPUs (Intel Xeon).", "r²SCAN+rVV10 first steps from several poses in the DFT code, 3 runs (102 atoms): 652 to 2,231 s each on 8 vCPUs (Intel Xeon).", "r²SCAN+rVV10 relaxation, 4 runs (102 atoms): 80 to 622 s each on 8 vCPUs (AMD EPYC, Intel Xeon).", "r²SCAN+rVV10 single point, 5 runs (102 atoms): 381 to 949 s each on 8 vCPUs (AMD EPYC, Intel Xeon).", "rev-vdW-DF2 relaxation (102 atoms): 263 s on 8 vCPUs (AMD EPYC).", "rev-vdW-DF2 single point (102 atoms): 105 s on 8 vCPUs (AMD EPYC).", "vdW-DF2 relaxation (102 atoms): 266 s on 8 vCPUs (AMD EPYC).", "vdW-DF2 single point (102 atoms): 100 s on 8 vCPUs (AMD EPYC)."]}